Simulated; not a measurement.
{"subject": "A step of wet etching: the Ga–N bond of [Ga(OH)₃–NH₂]⁻, attacked in water by H₂O₂, keeping its O–O bond, with 3 further water molecules", "context": "The cluster is a free molecule that stands for one site of GaN in an alkali, with no lattice to hold it. A metal starts with at most four neighbours here, fewer than it has in many solids, and so may react far more easily than its film. Its levels include its uptake of water, which is taken to be fast, so they aren't like for like with a nonmetal's. It can take up only the case's own few waters, which it shares with any second metal, so it may still have too few. The etchant is met in peroxide baths. Clusters and etchants are crossed systematically, so this needn't be a workable etch, and one step's rate isn't a film's etch rate.", "cluster_smiles": "[OH][Ga-:1]([OH])([OH])[NH2:2]", "etchant_smiles": "[OH:3]O", "numbered_atoms": "1 is the centre, 2 leaves it, and 3 or an atom like it attacks. Protons on N, O, S and halogens are free to move, so the names are of the starting forms.", "total_charge": -1, "method": {"search": "A learned potential (OrbMol-v2), with a correction for the solvent that we fitted to DFT, searched at random for the complexes, intermediates and saddles, with protons passing directly or by way of the other molecules. It kept only paths on which the named etchant breaks the named bond, though a water may bind the centre too, and which leave the cluster's other bonds whole. So an attack by another of the molecules, on another bond or on a capping group may be faster. Most of that search ran on a quicker network that we taught to copy the potential, which then refined the lowest. A second search tried more of the waters on each metal, and other ways of sharing them and their protons, at the minima and saddles of the likelier paths, and a third did so again at those that then seemed to decide the barrier. DFT converged those that seemed clearly lower, and ωB97M-V chose among them. B3LYP-D4 binds each of a metal's ligands about 10 kJ/mol more weakly than ωB97M-V. That, and its liking for H₃O⁺, were then allowed for in choosing those forms, the paths and the side wells. All structures are closed shells, so no path by way of radicals, or of the solid's own electrons and holes, was searched.", "structures_and_vibrations": "B3LYP-D4 in PySCF, in a C-PCM continuum of water with SMD's radii (but at least 2 Å for metals), then converged the lowest candidates, followed each saddle downhill to both its ends by relaxations in short steps, and gave the vibrations, by differences of its forces. Its basis is def2-SVP on H to F, and def2-TZVP on heavier atoms without the main groups' f functions, with diffuse functions on N, chalcogens and halogens. Every structure, vibration and energy here is from DFT or beyond. ", "energies": "Final energies are single points by PySCF, in the def2-TZVPD basis with density fitting, in SMD's continuum of water at 25 °C, with SMD18's radii for Br and I and at least 2 Å for each metal. Elements past Kr have def2's scalar-relativistic core potentials, and there is no other relativity, no spin–orbit coupling and no counterpoise correction. The second continuum is C-PCM, with 1.2 times the van der Waals radii (1.32 Å for H, and at least 2.4 Å for metals) and no surface tensions. The values in a vacuum are on the same structures. There most ions with two or more negative charges don't bind their last electrons, which only the basis holds in. CCSD(T) is a composite estimate of its basis limit in a vacuum, with ωB97M-V's solvation energy added: Hartree–Fock in quadruple zeta, MP2's correlation extrapolated from triple and quadruple zeta (both by PySCF), and Psi4's DLPNO-CCSD(T) less its local MP2 in triple zeta, with its normal cut-offs, but for a tight one on pairs and looser ones on triples. The bases are jun-cc-pV(n+d)Z for H, B to F and Al to Cl, cc-pwCVnZ for the d block, and aug-cc-pwCVnZ less its highest diffuse shell for the heavier p block, with core potentials from Cu on. The d block's outer cores and the heavier p block's d shells are correlated, and other cores are frozen. On 14 small reactions of ours, the local approximation was 0.014 eV (0.6% of their mean size) from canonical CCSD(T) on average, and at most 0.04 eV (3%), and bound every complex a little too weakly.", "charges_and_bond_orders": "Charges, Wiberg's bond orders (both in intrinsic atomic orbitals) and frontier levels are ωB97M-V's in SMD. Atoms are numbered by their lines in that point's own structure, and angles are in degrees.", "free_energies": "A free energy adds to each method's energy the zero-point and thermal terms of a rigid rotor and harmonic oscillator, with Grimme's free-rotor entropy for soft modes, at 1 mol/L. Each state is the lowest arrangement that was found for it, with no symmetry number or entropy of conformers, so values are for one bond. Changes of conformer and of hydrogen bonds, the moves of protons away from an intermediate's centre or within the reactants' and products' complexes, and a metal's uptake of water are all taken to be fast.", "barriers_and_rates": "The barrier is the largest rise in free energy along the path, from the separate reactants, their complex, or any intermediate that is reached before that rise's top. B3LYP-D4, with estimated thermal terms, judges which minima off the path are so reached. But where such a minimum seemed deep enough to raise the barrier, and its way in lay within about 30 kJ/mol of that top, ωB97M-V at 25 °C settles it for all methods. Every method's barrier is along the path that is lowest by ωB97M-V, which needn't be its own lowest. Rates are Eyring's, with no tunnelling or recrossing. The continuum is that of pure water at 25 °C at every temperature, which is a rough stand-in for a hot or concentrated bath, and its own entropy is counted in the energy. Bringing molecules together costs a gas's entropy here, so a barrier from the separate reactants probably grows too fast with temperature, by roughly 15 kJ/mol in 100 K, and these rates give no reliable activation energy."}, "known_errors": "These calculations missed their check against measurements, in every method. On 31 measured rates of molecules in water, ωB97M-V's barriers are 13 kJ/mol (17%) off on average, which is over a hundredfold in rate. It orders 49 of 53 clearly different pairs of molecules' rates rightly, but its differences are about as far off as the measured ones are large. Against 19 etch rates of Si, Ge and their compounds, each taken as one site's barrier, it's 27 kJ/mol (30%) off, and orders only 16 of 21 clear pairs rightly, so it doesn't predict selectivities. Its 22 activation energies are 30 kJ/mol (51%) too low on average. No molecule tested an oxidation, fluoride's attack on Si, or any bond of Si or Ge but Si–O, and nothing tested HfO₂, ZrO₂, a low-k film or any III–V compound but AlN. For metals, ωB97M-V's barriers are 15 kJ/mol (29%) too low on average for eight exchanges on dissolved Al and Ga. Against nine etch rates of metals' oxides they are 44 (54%) too low, and order only 8 of 14 clear pairs rightly. In our own tests, three new searches in place of the one, with an earlier and less thorough way of following them up, moved 102 barriers by 4 kJ/mol (6%) on average, 13 of them by over 10, and by at most 26. Converging and vibrating the structures again in a triple-zeta basis on every atom moved 21 smaller cases' barriers by 1.2 kJ/mol (1.4%) on average, and by at most 4. The forces leave out the grid's response. Adding it, on a finer grid, moved 34 structures' free energies by 0.3 kJ/mol on average (0.4% of a typical barrier), and by at most 3.", "separate_reactants": {"about": "The zero of every level is the cluster alone at 1 mol/L, and the etchant together with its waters at 1 mol/L, each in the continuum. Its metal has taken up no more water there, so the other levels include any that it then binds.", "cluster": {"centre": "Ga2", "centre's_charge": 1.28, "centre's_neighbours": [{"atoms": "Ga2–N1", "group": "NH₂, which leaves", "length_ang": 1.895, "bond_order": 0.75, "charge": -1.07, "hydrogen_bonds_accepted": 0}, {"atoms": "Ga2–O3", "group": "OH", "length_ang": 1.881, "bond_order": 0.62, "charge": -0.98, "hydrogen_bonds_accepted": 0, "angle_from_the_leaving_atom": 112}, {"atoms": "Ga2–O4", "group": "OH", "length_ang": 1.887, "bond_order": 0.61, "charge": -0.98, "hydrogen_bonds_accepted": 0, "angle_from_the_leaving_atom": 119}, {"atoms": "Ga2–O5", "group": "OH", "length_ang": 1.885, "bond_order": 0.62, "charge": -0.98, "hydrogen_bonds_accepted": 0, "angle_from_the_leaving_atom": 106}], "highest_filled_eV": -9.081, "lowest_empty_eV": 0.634}, "etchant_with_its_waters": {"molecules": "H₂O₂ + 3 H₂O", "highest_filled_eV": -10.452}}, "mechanism": "binding first: the metal takes a new group, beside its waters or in place of one, and the bond breaks afterwards", "lowest_path_found": [{"point": "the reactants' complex", "molecules": "GaH₇NO₄⁻ + H₂O₂ + 2 H₂O", "free_energy_at_25_C_kJ_per_mol": {"ωB97M-V": -37.2, "PBE0-D3(BJ)": -38.8, "r²SCAN-D4": -54.0, "LC-ωPBE-D3(BJ)": -35.7, "ωB97M-V in C-PCM": -43.9}, "energy_without_thermal_terms_by_ωB97M-V_kJ_per_mol": -104.1, "centre": "Ga2", "centre's_charge": 1.28, "centre's_neighbours": [{"atoms": "Ga2–N5", "group": "NH₃, which leaves", "length_ang": 2.18, "bond_order": 0.36, "charge": -0.77, "hydrogen_bonds_accepted": 0}, {"atoms": "Ga2–O1", "group": "OH", "length_ang": 1.902, "bond_order": 0.58, "charge": -0.91, "hydrogen_bonds_accepted": 1, "angle_from_the_leaving_atom": 85}, {"atoms": "Ga2–O3", "group": "OH", "length_ang": 1.907, "bond_order": 0.57, "charge": -0.89, "hydrogen_bonds_accepted": 1, "angle_from_the_leaving_atom": 89}, {"atoms": "Ga2–O4", "group": "OH", "length_ang": 1.9, "bond_order": 0.58, "charge": -0.92, "hydrogen_bonds_accepted": 1, "angle_from_the_leaving_atom": 90}, {"atoms": "Ga2–O10", "group": "OH", "length_ang": 1.966, "bond_order": 0.5, "charge": -0.9, "hydrogen_bonds_accepted": 1, "angle_from_the_leaving_atom": 178}]}, {"point": "saddle 1", "what": "Between the two ends of its descents, Ga2–O6 forms.", "unstable_mode_per_cm": "88i", "that_mode_mostly_changes": ["Ga2–O6"], "free_energy_at_25_C_kJ_per_mol": {"ωB97M-V": -6.3, "PBE0-D3(BJ)": -11.8, "r²SCAN-D4": -24.3, "LC-ωPBE-D3(BJ)": -6.4, "ωB97M-V in C-PCM": -8.8}, "energy_without_thermal_terms_by_ωB97M-V_kJ_per_mol": -73.7, "centre": "Ga2", "centre's_charge": 1.31, "centre's_neighbours": [{"atoms": "Ga2–N5", "group": "NH₃, which leaves", "length_ang": 2.038, "bond_order": 0.44, "charge": -0.78, "hydrogen_bonds_accepted": 0}, {"atoms": "Ga2–O1", "group": "OH", "length_ang": 1.839, "bond_order": 0.7, "charge": -0.96, "hydrogen_bonds_accepted": 0, "angle_from_the_leaving_atom": 100}, {"atoms": "Ga2–O3", "group": "OH", "length_ang": 1.841, "bond_order": 0.71, "charge": -0.96, "hydrogen_bonds_accepted": 0, "angle_from_the_leaving_atom": 98}, {"atoms": "Ga2–O4", "group": "OH", "length_ang": 1.873, "bond_order": 0.59, "charge": -0.87, "hydrogen_bonds_accepted": 2, "angle_from_the_leaving_atom": 103}, {"atoms": "Ga2–O6", "group": "O(O)", "length_ang": 2.998, "bond_order": 0.1, "charge": -0.57, "hydrogen_bonds_accepted": 2, "angle_from_the_leaving_atom": 175}]}, {"point": "intermediate 1", "what": "an intermediate with the bond whole, and a new group other than water on the metal", "molecules": "GaH₇NO₅⁻ + 3 H₂O", "free_energy_at_25_C_kJ_per_mol": {"ωB97M-V": -39.1, "PBE0-D3(BJ)": -37.9, "r²SCAN-D4": -55.3, "LC-ωPBE-D3(BJ)": -34.8, "ωB97M-V in C-PCM": -42.9}, "energy_without_thermal_terms_by_ωB97M-V_kJ_per_mol": -112.9, "centre": "Ga2", "centre's_charge": 1.26, "centre's_neighbours": [{"atoms": "Ga2–N5", "group": "NH₃, which leaves", "length_ang": 2.123, "bond_order": 0.37, "charge": -0.77, "hydrogen_bonds_accepted": 0}, {"atoms": "Ga2–O1", "group": "OH", "length_ang": 1.88, "bond_order": 0.65, "charge": -0.96, "hydrogen_bonds_accepted": 0, "angle_from_the_leaving_atom": 90}, {"atoms": "Ga2–O3", "group": "OH", "length_ang": 1.892, "bond_order": 0.59, "charge": -0.91, "hydrogen_bonds_accepted": 1, "angle_from_the_leaving_atom": 87}, {"atoms": "Ga2–O4", "group": "OH", "length_ang": 1.917, "bond_order": 0.54, "charge": -0.89, "hydrogen_bonds_accepted": 2, "angle_from_the_leaving_atom": 92}, {"atoms": "Ga2–O6", "group": "O(O)", "length_ang": 2.033, "bond_order": 0.43, "charge": -0.55, "hydrogen_bonds_accepted": 1, "angle_from_the_leaving_atom": 174}]}, {"point": "saddle 2", "what": "Between the two ends of its descents, Ga2–N5 breaks.", "unstable_mode_per_cm": "118i", "that_mode_mostly_changes": ["Ga2–N5"], "free_energy_at_25_C_kJ_per_mol": {"ωB97M-V": -24.4, "PBE0-D3(BJ)": -23.0, "r²SCAN-D4": -35.6, "LC-ωPBE-D3(BJ)": -18.7, "ωB97M-V in C-PCM": -33.0}, "energy_without_thermal_terms_by_ωB97M-V_kJ_per_mol": -85.3, "centre": "Ga2", "centre's_charge": 1.29, "centre's_neighbours": [{"atoms": "Ga2–N5", "group": "NH₃, which leaves", "length_ang": 3.019, "bond_order": 0.1, "charge": -0.84, "hydrogen_bonds_accepted": 0}, {"atoms": "Ga2–O1", "group": "OH", "length_ang": 1.872, "bond_order": 0.61, "charge": -0.91, "hydrogen_bonds_accepted": 1, "angle_from_the_leaving_atom": 81}, {"atoms": "Ga2–O3", "group": "OH", "length_ang": 1.863, "bond_order": 0.62, "charge": -0.91, "hydrogen_bonds_accepted": 1, "angle_from_the_leaving_atom": 73}, {"atoms": "Ga2–O4", "group": "OH", "length_ang": 1.853, "bond_order": 0.68, "charge": -0.94, "hydrogen_bonds_accepted": 0, "angle_from_the_leaving_atom": 79}, {"atoms": "Ga2–O7", "group": "O(O)", "length_ang": 1.921, "bond_order": 0.52, "charge": -0.54, "hydrogen_bonds_accepted": 1, "angle_from_the_leaving_atom": 171}]}, {"point": "the products' complex", "molecules": "GaH₄O₅⁻ + NH₃ + 3 H₂O", "free_energy_at_25_C_kJ_per_mol": {"ωB97M-V": -40.1, "PBE0-D3(BJ)": -46.0, "r²SCAN-D4": -55.8, "LC-ωPBE-D3(BJ)": -38.9, "ωB97M-V in C-PCM": -47.9}, "energy_without_thermal_terms_by_ωB97M-V_kJ_per_mol": -103.0, "centre": "Ga2", "centre's_charge": 1.34, "centre's_neighbours": [{"atoms": "Ga2–N5", "group": "NH₃, which leaves", "length_ang": 4.102, "bond_order": 0, "charge": -0.82, "hydrogen_bonds_accepted": 1}, {"atoms": "Ga2–O1", "group": "OH", "length_ang": 1.858, "bond_order": 0.64, "charge": -0.91, "hydrogen_bonds_accepted": 1}, {"atoms": "Ga2–O3", "group": "OH", "length_ang": 1.863, "bond_order": 0.63, "charge": -0.91, "hydrogen_bonds_accepted": 1}, {"atoms": "Ga2–O4", "group": "OH", "length_ang": 1.855, "bond_order": 0.68, "charge": -0.95, "hydrogen_bonds_accepted": 0}, {"atoms": "Ga2–O7", "group": "O(O)", "length_ang": 1.902, "bond_order": 0.53, "charge": -0.56, "hydrogen_bonds_accepted": 1}]}], "barrier": {"at_25_C_kJ_per_mol": {"ωB97M-V": 30.9, "PBE0-D3(BJ)": 27.1, "r²SCAN-D4": 29.7, "LC-ωPBE-D3(BJ)": 29.2, "ωB97M-V in C-PCM": 35.1}, "range_over_the_methods_kJ_per_mol": 8.0, "that_range_as_percent_of_ωB97M-V's_barrier": 26, "by_ωB97M-V_it_runs": "from the reactants' complex to saddle 1", "its_parts_by_ωB97M-V_kJ_per_mol": {"energy_in_a_vacuum": 80.9, "the_continuum": -50.5, "zero_point_energy": -1.4, "thermal_enthalpy": -2.0, "minus_T_times_entropy": 3.9}, "the_same_rise_by_the_structures'_B3LYP-D4_kJ_per_mol": 21.7}, "rates": [{"celsius": 25, "barrier_by_ωB97M-V_kJ_per_mol": 30.9, "log10_of_the_rate_per_second_with_1_mol_per_L_of_etchant": {"ωB97M-V": 7.4, "PBE0-D3(BJ)": 8.0, "r²SCAN-D4": 7.6, "LC-ωPBE-D3(BJ)": 7.7, "ωB97M-V in C-PCM": 6.7}}, {"celsius": 80, "barrier_by_ωB97M-V_kJ_per_mol": 31.6, "log10_of_the_rate_per_second_with_1_mol_per_L_of_etchant": {"ωB97M-V": 8.2, "PBE0-D3(BJ)": 8.7, "r²SCAN-D4": 8.4, "LC-ωPBE-D3(BJ)": 8.4, "ωB97M-V in C-PCM": 7.6}}], "net_reaction": {"about": "That bond's reaction with the neutral reagent, between separate molecules in the continuum with no explicit water, each at 1 mol/L but for water, which is pure. Against eight measured equilibria, ωB97M-V's net reactions are 28 kJ/mol (109%) too favourable for the four in which HF replaces a borate's OH, and 6 (47%) off on average for the rest.", "smiles": "OO + [NH2][Ga-]([OH])([OH])[OH] >> N + O[O][Ga-]([OH])([OH])[OH]", "free_energy_at_25_C_kJ_per_mol": {"ωB97M-V": -47.1, "PBE0-D3(BJ)": -44.6, "r²SCAN-D4": -51.4, "LC-ωPBE-D3(BJ)": -45.2, "CCSD(T)": -46.6, "ωB97M-V in C-PCM": -50.2}, "energy_without_thermal_terms_by_ωB97M-V_kJ_per_mol": -48.8}, "other_saddles_or_held_points": {"about": "These are the structures' own B3LYP-D4 energies, with no thermal terms, above the reactants' complex. None is on the paths above.", "list": [{"between": ["the reactants' complex", "an intermediate with the bond whole, and a new group other than water on the metal"], "is_a_saddle": true, "energy_kJ_per_mol": 28.4, "changing_bonds_ang": ["Ga–O 2.74"]}]}, "starts_in_the_search": 9868, "series": ["[M(OH)₃–NH₂]⁻, in which what changes is the element M", "[Ga(OH)₃–NH₂]⁻ with each etchant"], "structures_ang": {"the separate cluster": ["N -1.449 0.869 -0.218", "Ga 0.121 -0.171 -0.019", "O 0.009 -1.823 -0.913", "O 1.743 0.442 -0.763", "O 0.337 -0.415 1.838", "H -1.610 1.182 -1.177", "H -1.454 1.707 0.367", "H -0.821 -2.273 -0.698", "H 1.946 1.335 -0.451", "H 1.178 -0.852 2.033"], "the reactants' complex": ["O 0.641 -2.228 -0.321", "Ga 0.134 -0.444 0.099", "O 0.111 0.120 1.922", "O -0.147 0.797 -1.312", "N 2.275 -0.036 0.029", "O -2.004 1.574 2.237", "O -2.963 0.496 2.070", "O -1.796 2.735 -0.330", "O 1.986 -2.207 -2.646", "O -1.789 -0.832 0.223", "H -0.156 -2.775 -0.378", "H 0.959 0.464 2.233", "H 0.676 1.170 -1.658", "H 2.781 -0.588 0.726", "H 2.658 -0.298 -0.884", "H -1.117 1.074 2.209", "H 2.518 0.945 0.189", "H -1.926 2.404 0.586", "H -1.191 2.059 -0.730", "H 1.653 -1.426 -3.111", "H 1.462 -2.231 -1.797", "H -2.558 -0.038 1.288", "H -2.206 -0.737 -0.645"], "saddle 1": ["O -1.834 -0.337 0.401", "Ga -0.357 0.632 0.915", "O -0.209 2.402 0.432", "O 1.229 -0.362 0.987", "N -0.793 0.919 2.885", "O 0.453 0.030 -1.908", "O 1.855 -0.288 -1.628", "O 0.686 -3.043 0.597", "O 0.490 2.561 -2.321", "O -0.815 -2.144 -1.583", "H -1.624 -0.990 -0.293", "H 0.001 2.521 -0.518", "H 1.864 0.001 1.622", "H -1.697 1.386 3.005", "H -0.091 1.501 3.353", "H -0.842 0.033 3.398", "H 1.830 -0.341 -0.639", "H 0.143 -2.901 -0.209", "H 0.944 -2.124 0.842", "H -0.260 2.782 -2.892", "H 0.461 1.541 -2.221", "H -1.148 -2.492 -2.422", "H -0.285 -1.285 -1.802"], "intermediate 1": ["O -2.042 -1.842 -1.294", "Ga -0.912 -0.636 -0.398", "O -1.343 1.207 -0.358", "O 0.617 -1.370 0.494", "N -2.103 -0.844 1.348", "O 0.345 -0.290 -1.957", "O 1.298 -1.396 -2.062", "O 1.944 1.730 -1.377", "O -0.169 2.121 1.941", "O 2.191 0.718 1.219", "H -1.739 -1.954 -2.207", "H -0.886 1.684 -1.065", "H 0.400 -2.054 1.144", "H -2.157 -1.811 1.679", "H -3.063 -0.531 1.182", "H -1.734 -0.281 2.118", "H 1.361 -1.662 -1.111", "H 2.707 1.659 -1.970", "H 1.334 0.972 -1.636", "H -0.653 1.845 1.121", "H 0.707 1.692 1.821", "H 1.657 -0.099 1.037", "H 2.239 1.143 0.332"], "saddle 2": ["O -0.515 1.143 0.684", "Ga 0.727 -0.251 0.559", "O 1.556 -0.377 -1.104", "O 1.753 -0.493 2.084", "N 2.634 2.078 0.321", "O -1.093 -1.988 1.710", "O -0.363 -1.829 0.458", "O -2.920 -0.034 0.989", "O -2.277 -1.509 -1.396", "O -0.402 -0.135 -3.018", "H -0.245 1.809 1.333", "H 2.168 0.377 -1.117", "H 2.498 0.126 2.085", "H 2.504 2.738 -0.449", "H 3.644 1.990 0.457", "H -1.852 -1.362 1.589", "H 2.271 2.544 1.157", "H -3.011 -0.453 0.111", "H -2.090 0.509 0.898", "H -1.554 -1.725 -0.742", "H -2.638 -2.362 -1.679", "H -1.133 -0.608 -2.568", "H 0.338 -0.189 -2.363"], "the products' complex": ["O 2.131 -0.139 0.475", "Ga 1.434 0.125 -1.227", "O 1.023 -1.586 -1.836", "O 2.671 1.064 -2.240", "N -0.702 1.454 2.014", "O -0.042 2.296 -0.449", "O -0.225 1.054 -1.194", "O -2.556 -0.122 -0.576", "O 0.332 -1.616 1.922", "O -1.083 -2.500 -0.357", "H 2.322 0.702 0.917", "H 0.864 -1.603 -2.791", "H 2.268 1.423 -3.045", "H -1.698 1.557 2.222", "H -0.195 1.925 2.767", "H -0.292 2.008 0.501", "H -1.705 0.361 -0.768", "H -2.826 0.185 0.302", "H -1.707 -1.743 -0.416", "H -0.215 -1.988 1.194", "H 1.015 -1.084 1.443", "H -0.332 -2.226 -0.945", "H -0.482 0.455 2.085"]}, "run_times": ["search by a learned potential (OrbMol-v2) plus a model of solvation, 5 runs (13 to 23 atoms): 121 to 1,881 s each on 16 vCPUs (AMD EPYC, Intel Xeon).", "convergence of saddles, with the descents to their ends, by B3LYP-D4 in C-PCM water, in PySCF, 4 runs (23 atoms): 235 to 522 s each on 8 vCPUs (AMD EPYC).", "relaxation of the lowest candidates by B3LYP-D4 in C-PCM water, in PySCF, 3 runs (23 atoms): 337 to 734 s each on 8 vCPUs (AMD EPYC, Intel Xeon).", "vibrations by B3LYP-D4 in C-PCM water, in PySCF, 5 runs (23 atoms): 567 to 906 s each on 16 vCPUs (AMD EPYC).", "def2-TZVPD single points in PySCF, in four functionals in SMD water, and in ωB97M-V also in C-PCM and a vacuum, 10 runs (4 to 23 atoms): 14 to 781 s each on 4 vCPUs (AMD EPYC, Intel Xeon).", "search by a learned potential (OrbMol-v2) plus a model of solvation, 4 runs (4 to 10 atoms): 14 to 254 s each on 4 vCPUs (AMD EPYC).", "relaxation of the lowest candidates by B3LYP-D4 in C-PCM water, in PySCF, 5 runs (4 to 13 atoms): 19 to 136 s each on 4 vCPUs (AMD EPYC, Intel Xeon).", "vibrations by B3LYP-D4 in C-PCM water, in PySCF, 5 runs (4 to 13 atoms): 12 to 184 s each on 4 vCPUs (AMD EPYC, Intel Xeon)."]}